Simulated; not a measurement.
{"conductor": "Al (fcc)", "space_group": "Fm-3m (225)", "shape": "a free-standing wire along [111]", "atoms_in_the_bare_cut's_repeat": "Al55", "nominal_diameter_nm_at_r²SCAN's_lattice": 1.27, "series": ["The wires of Al (fcc) along [111]", "Conductors' bare wires of about 1.25 nm in diameter"], "about": "The ballistic conductance counts the channels that are open along the current, with the atoms at rest. It's the most that this perfect periodic structure could pass, with ideal contacts, and isn't a resistivity: a real line conducts far less once it's longer than a mean free path, and roughness can scatter its surface's states most.", "method": "Plane-wave PAW DFT in VASP, in r²SCAN, PBEsol and RPBE, at 450 eV, with the datasets Al, about 11 Å of vacuum and no dipole correction. The structure is r²SCAN's, and in PBEsol and RPBE it's scaled evenly to that method's own bulk volume, without being relaxed again. The self-consistent run, which gives the work function, has a Gaussian smearing of 0.06 eV, and k-points that span 60 Å or more. In its fixed potential we took the bands and their slopes at 30 k-points in r²SCAN, on a mesh that is 3 times as fine near the Fermi level. Our own script then continued each level linearly across its cell of that mesh, found the chemical potential at 300 K, and averaged the number of open channels over the electrons' energies. The bulk's values are calculated likewise, along the same direction. The nominal diameter and cross-section are those of a cylinder that holds the conductor's atoms at the bulk's mean volume for an atom. The excess energy is at 0 K, over as much of the bulk crystal as its atoms make. 1 fΩ m² is 10⁻¹⁵ Ω m², and one quantum is 77.5 µS.", "structure_found_by": "Of the round cuts of about this diameter through the crystal, we took the one that breaks the fewest bonds for its girth, by a count of bonds and not by DFT. It keeps r²SCAN's bulk lattice along its axis, in the shortest repeat. PBEsol relaxed all its atoms, both as cut and from a shaken start with no symmetry. The shaken one ended no lower, to within 14 meV, so r²SCAN then relaxed the other. Longer repeats and other packings weren't searched, so it needn't be the lowest form, and a real wire might reconstruct or break up. r²SCAN's relaxation has 0.1 eV of smearing, and k-points that span 40 Å or more. With those it also tried a start with parallel moments and one with mixed signs. No moment of 0.1 μB stayed that lowers the cell by 3 meV, so the final runs start with no spin.", "tests": "Our sums gave free electrons' exact conductance within 1% in one, two and three dimensions, but they can miscount at a node or a small gap, usually upwards, unless the mesh there is very fine. Several metals' bulk conductances are within about 1% of those that a second code, our DFT code, gave by another method, and CoSi's and CuAl2's within 3%. A finer mesh moved most tested bulks' by at most about 1%. In six wires, of Cu, Ru, Mo, NiAl, CoSi and NbAs, a cutoff of 600 eV, 5 Å more vacuum or denser k-points in the self-consistent run moved r²SCAN's conductance by at most 1.3%, its excess energy by 0.2% and its work function by 0.09 eV (2%). Two other settings matter more. ", "lab_check": "The conductance hasn't been checked against measurements. The work functions missed our check, on 24 clean faces of ten elements, in films of 1.5 nm or more, against Derry, Kern and Worth's recommended values (as arXiv:1902.07811 quotes them). On average r²SCAN's were 0.28 eV (5.9%) off, PBEsol's 0.20 eV (4.2%) and RPBE's 0.41 eV (8.7%), mostly too low, where our mark was 5%. Their changes between faces were 38 to 43% off, against a mark of 35%, though about 89% had the right sign.", "results": {"r²SCAN": {"ballistic_conductance_along": {"[111]": {"in_quanta_of_2e2_over_h": 10.3, "per_area_of_the_cross_section_per_fOhm_m2": 0.634, "the_bulk's_per_fOhm_m2": 1.41, "over_the_bulk's": 0.451, "quanta_with_the_chemical_potential_shifted_by_eV": {"-0.2": 9.34, "-0.1": 10.5, "+0.1": 12.4, "+0.2": 13.4}, "conductivity_over_the_bulk's_if_all_states_had_one_lifetime": 0.291}}, "density_of_states_at_the_chemical_potential_per_eV_and_atom_of_the_conductor": 0.395, "the_bulk's_density_of_states": 0.375, "work_function_eV": 4.19, "excess_energy_eV_per_atom": 0.359, "excess_energy_per_nominal_surface_J_m2": 1.15}, "PBEsol": {"lengths_scaled_by": 1.0072, "ballistic_conductance_along": {"[111]": {"in_quanta_of_2e2_over_h": 10.6, "per_area_of_the_cross_section_per_fOhm_m2": 0.639, "the_bulk's_per_fOhm_m2": 1.48, "over_the_bulk's": 0.433, "quanta_with_the_chemical_potential_shifted_by_eV": {"-0.2": 11.5, "-0.1": 11.4, "+0.1": 11.7, "+0.2": 14.4}, "conductivity_over_the_bulk's_if_all_states_had_one_lifetime": 0.292}}, "density_of_states_at_the_chemical_potential_per_eV_and_atom_of_the_conductor": 0.419, "the_bulk's_density_of_states": 0.405, "work_function_eV": 4.17, "excess_energy_eV_per_atom": 0.376, "excess_energy_per_nominal_surface_J_m2": 1.19}, "RPBE": {"lengths_scaled_by": 1.0187, "ballistic_conductance_along": {"[111]": {"in_quanta_of_2e2_over_h": 9.9, "per_area_of_the_cross_section_per_fOhm_m2": 0.585, "the_bulk's_per_fOhm_m2": 1.46, "over_the_bulk's": 0.401, "quanta_with_the_chemical_potential_shifted_by_eV": {"-0.2": 11.2, "-0.1": 11.2, "+0.1": 12.9, "+0.2": 15.2}, "conductivity_over_the_bulk's_if_all_states_had_one_lifetime": 0.267}}, "density_of_states_at_the_chemical_potential_per_eV_and_atom_of_the_conductor": 0.391, "the_bulk's_density_of_states": 0.411, "work_function_eV": 4.1, "excess_energy_eV_per_atom": 0.297, "excess_energy_per_nominal_surface_J_m2": 0.92}}, "agreement_on_the_conductance_per_area": {"[111]": {"range_across_methods_as_percent_of_their_mean": 9, "it_is": "below the bulk's in every method"}}, "inside_the_wire": {"about": "In r²SCAN. The shares of the conductance along [111] weigh each state by its projections on the atoms' spheres, which favour d orbitals.", "a_bond_joins_atoms_of_the_ideal_cut_within_A": 3.38, "percent_of_the_bulk's_bonds_lost": 22, "mean_change_in_a_bond's_length_percent": -0.7, "widest_distance_across_between_nuclei_A": 11.6, "percent_of_atoms_that_lost_a_bond": 65, "percent_of_the_conductance_on_those": 65}, "structure_in_r²SCAN": {"repeat_A": [[6.908, 0.0, 0.0]], "currents'_directions": {"[111]": [1.0, 0.0, 0.0]}, "atoms_A": [["Al", 0.0, 5.675, 9.829], ["Al", 4.587, 6.505, 11.266], ["Al", 2.321, 7.334, 9.829], ["Al", 2.321, 4.845, 8.392], ["Al", 4.587, 4.016, 9.829], ["Al", 2.321, 4.845, 11.266], ["Al", 4.587, 6.505, 8.392], ["Al", 0.0, 8.051, 11.201], ["Al", 0.0, 3.299, 8.458], ["Al", 0.0, 8.051, 8.458], ["Al", 0.0, 5.675, 7.086], ["Al", 0.0, 5.675, 12.572], ["Al", 0.0, 3.299, 11.201], ["Al", 4.635, 8.863, 9.829], ["Al", 4.635, 4.081, 7.068], ["Al", 2.273, 7.269, 12.591], ["Al", 2.273, 2.487, 9.829], ["Al", 4.635, 4.081, 12.591], ["Al", 2.273, 7.269, 7.068], ["Al", 2.363, 9.83, 8.444], ["Al", 2.363, 4.798, 5.539], ["Al", 2.363, 9.83, 11.215], ["Al", 2.363, 2.398, 6.924], ["Al", 4.545, 8.952, 12.735], ["Al", 4.545, 6.552, 14.12], ["Al", 2.363, 2.398, 12.735], ["Al", 4.545, 8.952, 6.924], ["Al", 4.545, 6.552, 5.539], ["Al", 4.545, 1.52, 8.444], ["Al", 4.545, 1.52, 11.215], ["Al", 2.363, 4.798, 14.12], ["Al", 0.081, 10.421, 9.829], ["Al", 0.081, 3.302, 5.72], ["Al", -0.081, 8.048, 13.939], ["Al", -0.081, 0.929, 9.829], ["Al", -0.081, 8.048, 5.72], ["Al", 0.081, 3.302, 13.939], ["Al", 0.0, 10.461, 12.593], ["Al", 0.0, 0.889, 7.066], ["Al", 0.0, 10.461, 7.066], ["Al", 0.0, 5.675, 4.303], ["Al", 0.0, 5.675, 15.356], ["Al", 0.0, 0.889, 12.592], ["Al", 4.739, 11.309, 8.476], ["Al", 4.739, 4.03, 4.273], ["Al", 4.739, 11.309, 11.183], ["Al", 4.739, 1.686, 5.627], ["Al", 2.169, 9.664, 14.032], ["Al", 2.169, 0.041, 8.476], ["Al", 2.169, 7.32, 15.385], ["Al", 2.169, 0.041, 11.183], ["Al", 2.169, 9.664, 5.627], ["Al", 2.169, 7.32, 4.273], ["Al", 4.739, 4.03, 15.385], ["Al", 4.739, 1.686, 14.032]]}, "run_times": ["r²SCAN relaxation of a bulk crystal, in VASP, 2 runs (1 atoms): 12 to 28 s each on 16 vCPUs (AMD EPYC).", "r²SCAN bands of a bulk crystal, in VASP (1 atoms): 173 s on 16 vCPUs (AMD EPYC).", "PBEsol relaxation of a bulk crystal, in VASP, 2 runs (1 atoms): 6 to 7 s each on 16 vCPUs (AMD EPYC).", "PBEsol bands of a bulk crystal, in VASP (1 atoms): 65 s on 16 vCPUs (AMD EPYC).", "RPBE relaxation of a bulk crystal, in VASP, 2 runs (1 atoms): 6 to 8 s each on 16 vCPUs (AMD EPYC).", "RPBE bands of a bulk crystal, in VASP (1 atoms): 56 s on 16 vCPUs (AMD EPYC).", "PBEsol relaxation of a wire, in VASP, 2 runs (55 atoms): 492 to 501 s each on 32 vCPUs (AMD EPYC, Intel Xeon).", "r²SCAN relaxation of a wire, in VASP (55 atoms): 696 s on 32 vCPUs (Intel Xeon).", "r²SCAN single point of a wire, in VASP, 2 runs (55 atoms): 639 to 844 s each on 32 vCPUs (Intel Xeon).", "r²SCAN bands of a wire, in VASP (55 atoms): 2,718 s on 32 vCPUs (AMD EPYC).", "r²SCAN single point of a bulk crystal, in VASP (1 atoms): 54 s on 16 vCPUs (AMD EPYC).", "PBEsol bands of a wire, in VASP (55 atoms): 1,641 s on 32 vCPUs (Intel Xeon).", "PBEsol single point of a bulk crystal, in VASP (1 atoms): 13 s on 16 vCPUs (AMD EPYC).", "RPBE bands of a wire, in VASP (55 atoms): 1,828 s on 32 vCPUs (Intel Xeon).", "RPBE single point of a bulk crystal, in VASP (1 atoms): 50 s on 16 vCPUs (AMD EPYC)."]}